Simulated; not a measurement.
{"formula": "BaAg2S2", "space_group": "P-3m1", "property": "point defect", "of": {"defect": "K on Ba's site"}, "method": {"name": "r²SCAN supercell at one k-point, searched from several starting structures in PBEsol, corrected for its size, and set against HSE06's band edges", "program": "VASP 6.6.1, with our DFT code for the band edges and the permittivity, and pydefect 0.10.1 for the correction", "known_error": "Twenty-four acceptors' levels were 0.26 eV from measured ones on average, and mostly too deep; formation energies were 0.5 eV off for Schottky and Frenkel pairs, nearly all in halides, and a like calculation of neutral oxygen vacancies was 0.8 eV off."}, "notes": ["Charges from +1 to −1 were calculated, in a supercell of 50 atoms whose images lie 10.5 Å apart. There, at one mean-value k-point, away from Γ, VASP relaxed eight defect structures with PBEsol, and then, with r²SCAN, the best at each charge that the defect held. A relaxation stops, often at its first step in the second functional, once it is predicted to gain under 4 meV more in the first or 8 meV in the second, and that gain is counted. One that runs out of steps may have up to 50 meV left. The size correction (after Kumagai and Oba) uses a static permittivity of 13.4 to 15.9 by axis.", "Only the nearest neighbours are listed, so longer bonds may be left out.", "The remaining notes are on the crystal's structure and ground state.", "A real form can lie above another if it is made at high pressure or temperature. DFT can also misrank two forms, as r²SCAN puts rutile above anatase, and hcp Co above bcc.", "r²SCAN puts Cu's and Ag's filled d levels too high, so such a compound's gap is typically 0.6 to 1.1 eV too narrow, and can close."], "caution": "Some of these results are doubtful; see the notes after them.", "structure": {"cell": {"a": 4.385, "c": 7.241}, "sites": [["Ag", "2d", "1/3", "2/3", 0.3764], ["Ba", "1a", 0, 0, 0], ["S", "2d", "1/3", "2/3", 0.7441]], "relaxed_in": "r²SCAN", "starting_structure": "a measured one from the Crystallography Open Database"}, "values": {"stable_charges": null, "transition_levels": null, "formation_energy_with_fermi_level_at_valence_band_top_eV": null, "formation_energy_with_fermi_level_in_mid_gap_eV": null}, "ground_state": {"method": "r²SCAN", "program": "our DFT code", "energy_above_hull_meV_per_atom": 26, "magnetic_order": "none"}, "notes_on_the_results": {"notes": ["The band edges are HSE06's, by our DFT code, 2.0 eV apart. Aligned by the mean electrostatic potential, HSE06's valence-band top lies 0.47 eV below r²SCAN's, and its conduction-band bottom 0.19 eV above r²SCAN's, whose gap is 1.30 eV with the supercell's settings. Unless it is said below, a deep level stays put while those edges move, so its depth changes by that edge's shift.", "The defect's levels aren't settled, since at a charge of +1 the whole cell rearranged. Started from the same rearrangement, the perfect supercell gains nothing that matters in PBEsol, so the rearrangement is the defect's own, and reaches too far for this cell.", "The study goes on without counting those runs of the defect, so none of the numbers below is settled. That leaves no calculated state at a charge of +1, though one there may be stable. It may lie far lower, so any formation energy below may be far too high, and any charge beyond those that were calculated is a guess. As the Fermi level rises through the gap, the defect's charge goes from 0 to −1. (0/−1) is shallow: no deeper state of its hole was found, and a hydrogen-like model with a calculated band mass of 0.73 free-electron masses binds it by roughly 0.044 eV.", "At a charge of −1, it has 6 S at 3.16 Å and 6 Ag at 3.68 to 3.71 Å, where Ba had 6 S at 3.14 Å and 6 Ag at 3.72 Å.", "Formation energy, not settled: 0.14 eV with the Fermi level in mid-gap (1.08 eV at the valence-band top and −0.85 eV at the conduction-band bottom), under the conditions of growth that favour the defect most, with chemical potentials, counted from the elements at 0 K, of −2.43 eV for K and −4.63 eV for Ba, in equilibrium with solid BaS from the Materials Project, solid BaAg₈S₅ from the Materials Project, solid Ba₂Ag₈S₇ from the Materials Project and solid KAg₅S₃ from the Materials Project. Where the energy is below zero, the defect would form until it had moved the Fermi level. These energies put the crystal 7 meV per atom above its competing phases of other formulas, which is within the functional's error, so it is taken as level with them, which narrows the chemical potentials' range or fixes them.", "At a charge of +1 at least one starting structure didn't settle, or rearranged the whole cell, and is left out.", "These further numbers aren't settled. A state at a charge of +1 isn't counted, since the whole cell rearranged. If it is counted, then by r²SCAN's own states, at +1 and −1, the uncounted state at a charge of +1 misses being stable by 0.08 eV.", "The remaining notes are on the crystal's structure and ground state.", "The crystal lies 26 meV per atom above another structure of this formula, one from our own calculations in space group R-3."]}, "run_times": {"this_property": ["Our DFT code, r²SCAN single point (5 atoms, 108 k-points): 7 s on 4 vCPUs (Intel Xeon).", "Our DFT code, HSE06 single point (5 atoms, 144 k-points): 25 s on 16 vCPUs (Intel Xeon).", "Our DFT code, r²SCAN single point with band energies (5 atoms, 196 k-points, bands at 4 k-points): 9 s on 4 vCPUs (Intel Xeon).", "Our DFT code, r²SCAN DFPT Γ-point phonons, permittivity and Born charges with their ground state (5 atoms, 240 k-points, further k-points of its own for the field's response): 23 s on 16 vCPUs (AMD EPYC).", "pydefect, finite-size charge corrections, 8 runs: 2 to 3 s each on 4 vCPUs, summing to 20 s.", "Its runs, timed or not, include those on the perfect crystal, and any on an element, but not those behind its hull of competing phases."]}}